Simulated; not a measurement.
{"material": "amorphous SiO₂/largely crystalline HfO₂ with an oxide layer of 75% In and 25% Lu", "family": "dipole layers between amorphous silica and largely crystalline hafnia", "design": {"dopant": "In", "codopant": "Lu", "share": 25}, "added_cations_1e14_per_cm2": {"In": 5.44, "Lu": 1.81}, "method": "Learned potentials made this structure. NEP89 quenched the two films, and PET-MAD relaxed them, and then, with every mass set to 25 u, melted the middle of the stack at 5000 K, held it at 3200 K for 4.5 ps, cooled it to 1400 K in 9 ps and then to 100 K, and relaxed it. r²SCAN at 500 eV (PAW, Γ point, dipole correction) then relaxed it for up to 12 steps, towards 0.12 eV/Å. Atoms tagged 0 stayed where the potentials put them, and those tagged 2 moved as one body. The undoped stacks' and crystalline oxides' values were calculated beforehand in the DFT code, with the same PAW files. A threshold shift is the vacuum step of a blank, which is the same stack with a layer of HfO₂, less this stack's.", "check_against_measurements": "This method missed its check: for six elements, differences between mean shifts were 0.32 V off, where 0.25 was allowed and predicting no change gives 0.44. That supports a large change's direction, and not its size. The other quantities are unchecked. No measured shift was compared for In. No measured shift was compared for Lu.", "limits": "There is no silicon channel, gate metal or fixed charge, and the layer was put at the interface by hand. The potentials have no explicit long-range electrostatics. PET-MAD's energies favour large dipoles more than r²SCAN's do, so it probably exaggerates differences between layers. The slab's free faces can set its gap. The melt's height is fixed by an assumed volume for each oxide, which the added thickness mostly repeats.", "note": "This is one small glass. Its step scatters from glass to glass by 0.6 to 1.2 V, depending on the layer, so only the mean of many is a prediction. A state's shares are as the DFT code divides it among the atoms, and another division would give other shares.", "zero_of_the_shifts": "The blank only adds HfO₂ to HfO₂, which should shift nothing, yet its vacuum step lies 0.26 ± 0.05 V from that of the stack with no layer, for an unknown cause. So the zero of these shifts is unsure by about that much, and those from the blank were mostly more negative than the measured ones. This layer's mean shift is negative from the blank and positive from the stack with no layer, so the calculation doesn't show which way it moves a threshold.", "threshold_shift_of_all_cells_V": {"mean": -0.205, "standard_error": 0.072, "cells": 127, "mean_from_the_stack_with_no_layer": 0.057}, "r2SCAN": {"vacuum_step_hafnia_less_silica_eV": 0.632, "slab_gap_eV": 2.278, "highest_filled_state_shares": {"O": 0.96, "Si": 0.0, "Hf": 0.04, "In": 0.0, "Lu": 0.0}, "lowest_empty_state_shares": {"O": 0.57, "Si": 0.05, "Hf": 0.04, "In": 0.3, "Lu": 0.03}, "threshold_shift_V": -1.608, "largest_force_left_eV_per_angstrom": 0.092, "dopants": {"In": {"effective_coordination_number": 5.04, "oxygen_bond_angstrom": 2.135, "share_of_its_oxygens_on_Si": 0.32, "share_of_its_oxygens_on_Hf": 0.75}, "Lu": {"effective_coordination_number": 4.14, "oxygen_bond_angstrom": 2.115, "share_of_its_oxygens_on_Si": 0.78, "share_of_its_oxygens_on_Hf": 0.33}}, "Si_O_Si_bridges": 39, "oxygens_on_one_Si": 18, "O_O_bonds": 0}, "structure_from_the_learned_potentials": {"cell_angstrom": [10.5, 10.5, 29.0], "elements": "O O O O O O Si O Si Si Si O O O O O Si Si Si O O O O O O Si Si Si O O O Si O O O O Si O O O O Si O O O O Si Si O O Si Si O O Si O O O O O Si Si Si Si O O O Si O O O Si O O Hf O O Hf O Hf O O O Hf O Hf O O O O Hf O Hf Hf Hf Hf O O O O O O Hf O O O Hf O Hf O O O O Hf O O Hf Hf O O O Hf O O Hf O Hf O O O Hf Hf O O O Hf Hf O O O O Hf O O O In O O In In O Lu Lu O In O O O O O In O O In", "tags": "10111001101101000101001001100010000101111001000010001111001111100101010121112212222122111221211121121122211112112222121221122112211122122111222111111111111111111111", "positions_angstrom": [[7.54, 2.389, 10.058], [5.072, 6.774, 6.501], [5.762, 6.032, 9.93], [8.526, 3.787, 12.244], [4.729, 9.891, 12.676], [7.881, 7.636, 6.164], [1.552, 8.604, 6.506], [6.142, 8.472, 10.901], [4.267, 5.41, 9.807], [4.148, 9.952, 6.339], [1.608, 1.512, 14.418], [3.259, 6.413, 10.64], [2.979, 3.093, 6.408], [7.593, 0.787, 15.954], [3.766, 5.393, 8.231], [9.77, 1.144, 8.596], [4.413, 2.364, 6.64], [5.639, 8.549, 12.424], [8.202, 1.289, 8.999], [4.341, 3.96, 10.477], [1.189, 4.68, 7.99], [5.832, 3.13, 6.332], [9.431, 1.306, 11.594], [2.469, 7.542, 7.371], [9.342, 5.638, 5.443], [3.12, 7.067, 12.101], [7.066, 7.725, 14.906], [9.357, 4.074, 5.889], [6.7, 7.83, 8.355], [0.802, 9.751, 7.37], [2.052, 6.353, 13.076], [0.252, 5.694, 8.851], [4.373, 0.968, 5.791], [9.897, 6.681, 7.851], [2.63, 5.498, 5.908], [8.193, 6.963, 10.369], [3.447, 0.871, 8.793], [1.541, 3.077, 14.041], [0.375, 10.031, 10.051], [6.851, 1.831, 12.463], [0.495, 6.788, 10.091], [7.42, 2.819, 6.612], [1.883, 1.278, 8.61], [10.186, 1.063, 17.284], [0.444, 3.66, 5.802], [4.423, 2.023, 8.228], [1.805, 4.212, 6.533], [0.62, 0.262, 8.609], [9.541, 6.558, 17.899], [3.784, 10.035, 7.931], [9.432, 7.019, 6.31], [6.34, 7.835, 6.778], [6.861, 8.503, 13.486], [9.704, 4.848, 9.83], [6.711, 7.333, 9.879], [2.431, 8.641, 12.154], [8.34, 2.939, 5.203], [7.462, 1.465, 7.545], [7.352, 6.141, 14.707], [3.918, 0.772, 10.318], [6.646, 0.837, 17.364], [9.556, 6.208, 10.763], [3.187, 9.743, 13.204], [3.541, 6.37, 6.956], [8.438, 3.956, 7.288], [8.148, 10.395, 9.915], [2.795, 9.296, 5.634], [8.211, 2.369, 11.649], [5.598, 9.187, 6.214], [9.503, 9.184, 12.08], [0.24, 7.899, 5.767], [9.503, 10.273, 10.933], [7.806, 2.982, 21.778], [8.22, 8.398, 15.832], [5.626, 6.012, 19.265], [0.089, 5.902, 14.958], [7.805, 9.983, 21.779], [3.967, 1.228, 22.276], [6.952, 2.075, 18.394], [1.302, 6.477, 23.371], [7.849, 1.23, 23.736], [10.334, 6.479, 21.977], [10.333, 2.979, 21.979], [8.434, 3.106, 19.547], [2.596, 4.728, 23.747], [1.302, 2.977, 23.371], [4.064, 8.36, 20.198], [6.783, 6.131, 17.578], [1.825, 7.591, 16.868], [7.849, 4.73, 23.734], [6.556, 2.977, 23.365], [6.488, 7.764, 19.644], [9.219, 4.728, 22.263], [5.096, 2.928, 19.316], [5.649, 5.292, 16.081], [10.392, 10.017, 19.378], [0.156, 1.228, 23.791], [1.497, 4.152, 16.666], [9.89, 9.127, 17.539], [5.409, 1.227, 23.797], [5.949, 3.758, 14.931], [3.181, 9.028, 14.629], [1.302, 9.977, 23.371], [0.155, 4.729, 23.793], [2.555, 6.481, 21.79], [8.982, 3.275, 15.096], [10.358, 6.546, 19.755], [9.426, 4.782, 20.2], [9.531, 10.295, 15.89], [10.332, 9.977, 21.98], [4.944, 4.217, 17.624], [4.779, 1.025, 19.957], [5.08, 9.978, 21.984], [6.556, 6.476, 23.364], [2.596, 1.231, 23.748], [5.409, 8.226, 23.796], [3.726, 7.869, 16.137], [9.219, 1.228, 22.264], [5.119, 1.067, 16.951], [2.554, 2.982, 21.788], [7.806, 6.482, 21.778], [10.398, 2.893, 16.485], [0.049, 1.056, 14.671], [2.597, 8.23, 23.745], [3.968, 8.227, 22.274], [9.131, 8.337, 19.984], [10.49, 7.352, 16.333], [5.409, 4.727, 23.796], [7.848, 8.229, 23.733], [4.624, 7.284, 12.697], [2.616, 8.126, 18.938], [3.178, 0.803, 17.592], [0.155, 8.226, 23.793], [5.08, 2.978, 21.984], [9.752, 6.31, 12.353], [6.556, 9.976, 23.366], [9.22, 8.228, 22.263], [1.656, 6.124, 19.095], [9.356, 1.233, 20.055], [0.102, 8.805, 14.863], [5.08, 6.477, 21.982], [3.967, 4.727, 22.275], [2.554, 9.984, 21.789], [4.145, 4.669, 20.063], [1.793, 10.271, 18.719], [2.822, 4.674, 18.221], [5.674, 7.686, 15.709], [3.772, 5.841, 15.427], [2.034, 4.942, 14.743], [7.206, 2.305, 14.528], [9.353, 3.578, 17.898], [8.938, 5.017, 13.892], [5.285, 2.204, 10.763], [3.155, 2.565, 18.543], [7.895, 7.949, 18.128], [4.046, 6.668, 18.021], [7.0, 9.967, 18.165], [3.816, 9.288, 17.549], [6.68, 4.243, 19.702], [2.362, 0.625, 13.251], [5.778, 9.683, 19.947], [2.305, 1.278, 15.878], [0.97, 8.337, 20.036], [0.403, 7.975, 12.974]]}, "structure_after_r2SCAN": {"cell_angstrom": [10.5, 10.5, 29.0], "elements": "O O O O O O Si O Si Si Si O O O O O Si Si Si O O O O O O Si Si Si O O O Si O O O O Si O O O O Si O O O O Si Si O O Si Si O O Si O O O O O Si Si Si Si O O O Si O O O Si O O Hf O O Hf O Hf O O O Hf O Hf O O O O Hf O Hf Hf Hf Hf O O O O O O Hf O O O Hf O Hf O O O O Hf O O Hf Hf O O O Hf O O Hf O Hf O O O Hf Hf O O O Hf Hf O O O O Hf O O O In O O In In O Lu Lu O In O O O O O In O O In", "tags": "10111001101101000101001001100010000101111001000010001111001111100101010121112212222122111221211121121122211112112222121221122112211122122111222111111111111111111111", "positions_angstrom": [[7.506, 2.336, 10.064], [5.072, 6.774, 6.501], [5.733, 6.005, 9.907], [8.485, 3.756, 12.102], [4.632, 9.776, 12.666], [7.881, 7.636, 6.164], [1.552, 8.604, 6.506], [6.103, 8.423, 10.902], [4.251, 5.363, 9.804], [4.148, 9.952, 6.339], [1.478, 1.322, 14.392], [3.185, 6.3, 10.612], [2.979, 3.093, 6.408], [7.448, 0.536, 15.945], [3.766, 5.393, 8.231], [9.77, 1.144, 8.596], [4.413, 2.364, 6.64], [5.55, 8.438, 12.417], [8.202, 1.289, 8.999], [4.349, 3.905, 10.447], [1.189, 4.68, 7.99], [5.832, 3.13, 6.332], [9.408, 1.234, 11.575], [2.469, 7.542, 7.371], [9.342, 5.638, 5.443], [3.027, 6.947, 12.078], [6.919, 7.509, 14.884], [9.357, 4.074, 5.889], [6.7, 7.83, 8.355], [0.802, 9.751, 7.37], [1.952, 6.225, 13.032], [0.252, 5.694, 8.851], [4.373, 0.968, 5.791], [9.897, 6.681, 7.851], [2.63, 5.498, 5.908], [8.16, 6.9, 10.329], [3.447, 0.871, 8.793], [1.467, 2.873, 13.955], [0.37, 10.004, 10.026], [6.854, 1.733, 12.474], [0.455, 6.76, 10.107], [7.42, 2.819, 6.612], [1.883, 1.278, 8.61], [10.082, 0.87, 17.21], [0.444, 3.66, 5.802], [4.423, 2.023, 8.228], [1.805, 4.212, 6.533], [0.62, 0.262, 8.609], [9.386, 6.298, 17.831], [3.784, 10.035, 7.931], [9.432, 7.019, 6.31], [6.34, 7.835, 6.778], [6.748, 8.36, 13.497], [9.697, 4.811, 9.778], [6.683, 7.302, 9.874], [2.356, 8.512, 12.093], [8.34, 2.939, 5.203], [7.462, 1.465, 7.545], [7.163, 5.931, 14.619], [3.917, 0.745, 10.312], [6.43, 0.523, 17.31], [9.51, 6.137, 10.751], [3.085, 9.589, 13.179], [3.541, 6.37, 6.956], [8.438, 3.956, 7.288], [8.148, 10.36, 9.861], [2.795, 9.296, 5.634], [8.189, 2.29, 11.656], [5.598, 9.187, 6.214], [9.469, 9.083, 12.006], [0.24, 7.899, 5.767], [9.484, 10.21, 10.901], [7.546, 2.635, 21.681], [8.108, 8.126, 15.798], [5.435, 5.721, 19.248], [-0.052, 5.722, 14.893], [7.545, 9.636, 21.682], [3.707, 0.881, 22.178], [6.715, 1.739, 18.368], [1.042, 6.13, 23.273], [7.59, 0.883, 23.638], [10.074, 6.132, 21.879], [10.073, 2.632, 21.881], [8.221, 2.786, 19.468], [2.337, 4.381, 23.649], [1.042, 2.63, 23.274], [3.871, 7.982, 20.108], [6.606, 5.842, 17.538], [1.67, 7.359, 16.792], [7.589, 4.383, 23.636], [6.297, 2.63, 23.268], [6.309, 7.466, 19.592], [8.959, 4.382, 22.166], [4.885, 2.629, 19.271], [5.456, 5.046, 16.051], [10.229, 9.679, 19.417], [-0.104, 0.881, 23.694], [1.286, 3.93, 16.586], [9.729, 8.902, 17.518], [5.15, 0.88, 23.699], [5.738, 3.55, 14.821], [3.062, 8.823, 14.575], [1.043, 9.63, 23.274], [-0.105, 4.382, 23.695], [2.296, 6.134, 21.692], [8.811, 3.086, 14.972], [10.192, 6.203, 19.695], [9.236, 4.441, 20.094], [9.407, 10.095, 15.883], [10.072, 9.63, 21.883], [4.782, 3.907, 17.546], [4.504, 0.678, 19.792], [4.82, 9.631, 21.886], [6.296, 6.13, 23.267], [2.337, 0.884, 23.65], [5.149, 7.88, 23.699], [3.582, 7.647, 16.091], [8.96, 0.881, 22.166], [4.93, 0.765, 16.818], [2.294, 2.635, 21.691], [7.547, 6.135, 21.681], [10.198, 2.684, 16.406], [-0.092, 0.891, 14.639], [2.337, 7.883, 23.648], [3.709, 7.88, 22.176], [8.948, 7.998, 19.913], [10.32, 7.14, 16.305], [5.149, 4.381, 23.699], [7.589, 7.882, 23.636], [4.546, 7.16, 12.64], [2.408, 7.815, 18.863], [2.996, 0.512, 17.572], [-0.105, 7.88, 23.696], [4.82, 2.631, 21.886], [9.659, 6.215, 12.339], [6.296, 9.63, 23.268], [8.96, 7.881, 22.166], [1.467, 5.819, 18.971], [9.13, 0.898, 19.966], [-0.017, 8.631, 14.848], [4.821, 6.13, 21.884], [3.707, 4.38, 22.178], [2.294, 9.637, 21.692], [3.93, 4.377, 19.978], [1.596, 9.946, 18.653], [2.661, 4.388, 18.112], [5.532, 7.475, 15.69], [3.611, 5.63, 15.339], [1.868, 4.745, 14.68], [7.019, 2.084, 14.606], [9.038, 3.288, 17.763], [8.792, 4.874, 13.839], [5.272, 2.155, 10.866], [2.961, 2.294, 18.461], [7.714, 7.652, 18.077], [3.888, 6.364, 17.918], [6.773, 9.64, 18.076], [3.668, 9.008, 17.531], [6.475, 3.942, 19.638], [2.227, 0.442, 13.214], [5.552, 9.358, 19.862], [2.176, 1.043, 15.835], [0.797, 7.991, 20.004], [0.32, 7.86, 12.97]]}, "run_times": ["melt and quench of 2 cells with the learned potential PET-MAD, 64 runs (164 atoms): 2,206 to 5,253 s each on 4 vCPUs (AMD EPYC, Intel Xeon).", "r²SCAN relaxation, 128 runs (164 atoms): 121 to 874 s each on 16 vCPUs (AMD EPYC, Intel Xeon).", "HSE06 single point, 4 runs (164 atoms): 380 to 559 s each on 16 vCPUs (AMD EPYC)."]}